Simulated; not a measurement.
{"material": "Ru(0001) on CeO₂(110) (fluorite structure)", "family": "metal films on oxides and halides", "design": {"metal": "Ru(0001)", "substrate": "CeO2(110)"}, "interface": "Ru(0001) on CeO₂(110) (fluorite structure)", "metal_structure": "hcp", "model": "A clean film on a clean face, at 0 K. It is strained to a common cell with at least six of its atoms to a layer, and never to a smaller one or a multiple of that, even where the two lattices match, so it usually meets the face at many different sites. The work of adhesion is the work to part them, or twice the metal's surface energy if that is less. The contact angle follows from it by the Young–Dupré equation.", "method": "r²SCAN+rVV10 with PAW at 450 eV, in the DFT code. The learned potential PET-MAD searched for the face's reconstruction and the film's placing, and DFT relaxed the lowest that it found, with the ceramic's lower half held and the film's outer layers rigid. There is no dipole correction. Each material's crystal and surface energy, and an insulator's band edges, were calculated once beforehand, and aren't among this design's timed runs.", "check_against_measurements": {"summary": "The work of adhesion was compared with published wetting, mostly read at second hand (Harding 1970, Ogino 1973, Li 1992, Gladkikh 2015, and others). Nearly all is of liquid drops, whose works were divided by 0.78, the median ratio of the liquids' measured tensions to the calculated surface energies. On 46 pairs, changes were 0.73 J/m² off, against 0.84 for predicting none, but changes of substrate alone were no better than predicting none, and Fe, Co and Ni on silica came out about 1 J/m² too low. So the least change is supported only for a change of metal. A single contact angle, fitted to all pairs, does better, at 0.60. Pairs that reacted in the laboratory were left out, though some are allowed here, such as Ti on MgO. The angle was not scored, and the height and the barrier are unchecked. Three pairs that were found later, on Y₂O₃ and BaTiO₃, were missed by 0.4 to 0.6 J/m², and leave those figures nearly as they are. Only 16 of the listed crystals were compared, so the rest are unchecked, as are films of Sb, Bi and compounds.", "properties": {"work of adhesion": {"bar": "missed, with an error in a change of 0.73 J/m² where at most 0.45 was allowed, and 73% of signs right where 80% were needed", "least_change_taken_as_resolved": "0.8 J/m²"}}, "failed": {"a work of adhesion's change between two substrates": "an error in a change of 0.68 J/m², against a bar of 0.45 and 0.60 for predicting no change"}}, "warnings": ["A barrier below about 1 eV may be no barrier at all, since r²SCAN's Fermi level stops near its own conduction edge, which lies up to 0.8 eV below HSE06's.", "There is no Hubbard U, and no spin unless the metal is a magnet, so electrons that pass to the oxide's cations are poorly described."], "work_of_adhesion_J_per_m2": 1.8, "work_to_part_J_per_m2": 1.8, "work_to_part_before_sides_relax_J_per_m2": 2.49, "work_to_part_by_PET_MAD_J_per_m2": 1.41, "given_back_as_sides_relax_J_per_m2": {"film": 0.2, "ceramic": 0.49}, "contact_angle_degrees": 116, "metal_surface_energy_J_per_m2": 3.24, "ceramic_surface_energy_mean_of_both_faces_J_per_m2": 1.46, "first_layer_above_highest_ceramic_atom_angstrom": 1.91, "first_layer_to_nearest_ceramic_atom": {"Ru–Ce": {"least_angstrom": 2.57, "mean_angstrom": 3.08, "film_atoms": 16, "film_atoms_near_the_least": 5, "near_means_within_angstrom": 0.35}, "Ru–O": {"least_angstrom": 2.06, "mean_angstrom": 2.41, "film_atoms": 16, "film_atoms_near_the_least": 10, "near_means_within_angstrom": 0.35}}, "in_the_top_angstrom_of_a_cell_of_the_bare_face": "2 O and 1 Ce", "area_angstrom2": 103.9, "film_principal_strains": [0.0263, 0.0055], "angle_as_laid_between_film_shortest_in_plane_bond_and_face_shortest_repeat_degrees": 29.5, "k_mesh": [5, 2, 1], "electron_barrier_with_HSE06_edges_eV": 0.83, "ceramic_HSE06_gap_on_its_mesh_eV": 3.7, "barrier_range_over_the_middle_atoms_eV": 0.6, "barrier_definition": "The bulk's HSE06 conduction edge, lined up on the electrostatic potential at the slab's middle atoms, less the slab's r²SCAN+rVV10 Fermi level. The range is the span of those atoms' line-ups. That span is between single sites of a thin, relaxed slab, and isn't the mean's error. In 173 test designs the innermost atoms alone moved the mean by at most about 0.25 eV.", "bulk_HSE06_and_r2SCAN_edges_seconds_on_16_CPUs": 5, "structure_relaxed_by_PET_MAD": {"cell_angstrom": [[0.0, 5.421, 0.0], [-19.166, 0.0, 0.0], [0.0, 0.0, 27.302]], "elements": ["Ce", "Ce", "Ce", "Ce", "Ce", "O", "O", "O", "O", "O", "O", "O", "O", "O", "O", "Ce", "Ce", "Ce", "Ce", "Ce", "O", "O", "O", "O", "O", "O", "O", "O", "O", "O", "Ce", "Ce", "Ce", "Ce", "Ce", "O", "O", "O", "O", "O", "O", "O", "O", "O", "O", "Ce", "Ce", "Ce", "Ce", "Ce", "O", "O", "O", "O", "O", "O", "O", "O", "O", "O", "Ce", "Ce", "Ce", "Ce", "Ce", "O", "O", "O", "O", "O", "O", "O", "O", "O", "O", "Ru", "Ru", "Ru", "Ru", "Ru", "Ru", "Ru", "Ru", "Ru", "Ru", "Ru", "Ru", "Ru", "Ru", "Ru", "Ru", "Ru", "Ru", "Ru", "Ru", "Ru", "Ru", "Ru", "Ru", "Ru", "Ru", "Ru", "Ru", "Ru", "Ru", "Ru", "Ru", "Ru", "Ru", "Ru", "Ru", "Ru", "Ru", "Ru", "Ru", "Ru", "Ru", "Ru", "Ru", "Ru", "Ru", "Ru", "Ru", "Ru", "Ru", "Ru", "Ru", "Ru", "Ru", "Ru", "Ru", "Ru", "Ru", "Ru", "Ru", "Ru", "Ru", "Ru", "Ru"], "positions_angstrom": [[-13.417, 2.711, 5.626], [-9.584, 2.711, 5.626], [-5.751, 2.711, 5.626], [-1.918, 2.711, 5.626], [-17.251, 2.711, 5.626], [-15.331, 1.43, 5.5], [-11.498, 1.43, 5.5], [-7.665, 1.43, 5.5], [-3.831, 1.43, 5.5], [-19.164, 1.43, 5.5], [-15.333, 3.998, 5.504], [-11.499, 3.998, 5.504], [-7.666, 3.998, 5.504], [-3.833, 3.998, 5.504], [-19.166, 3.998, 5.504], [-15.332, 5.421, 7.311], [-11.499, 5.421, 7.311], [-7.666, 5.421, 7.311], [-3.832, 5.421, 7.311], [-19.166, 5.421, 7.311], [-13.416, 4.057, 7.382], [-9.583, 4.057, 7.382], [-5.75, 4.057, 7.382], [-1.916, 4.057, 7.382], [-17.249, 4.057, 7.382], [-13.416, 1.362, 7.381], [-9.583, 1.362, 7.381], [-5.75, 1.362, 7.381], [-1.916, 1.362, 7.381], [-17.249, 1.362, 7.381], [-13.416, 2.71, 9.304], [-9.583, 2.71, 9.304], [-5.75, 2.71, 9.304], [-1.917, 2.71, 9.304], [-17.25, 2.71, 9.304], [-15.333, 1.355, 9.305], [-11.5, 1.355, 9.305], [-7.666, 1.355, 9.305], [-3.833, 1.355, 9.305], [0.0, 1.355, 9.305], [-15.333, 4.066, 9.305], [-11.5, 4.066, 9.305], [-7.666, 4.066, 9.305], [-3.833, 4.066, 9.305], [0.0, 4.066, 9.305], [-15.333, 5.53, 11.295], [-11.479, 5.445, 11.246], [-7.658, 5.348, 11.23], [-3.838, 5.351, 11.23], [-0.02, 5.449, 11.242], [-13.389, 4.165, 11.289], [-9.546, 4.043, 11.202], [-5.746, 3.952, 11.313], [-1.955, 4.048, 11.199], [-17.276, 4.165, 11.292], [-13.393, 1.449, 11.328], [-9.595, 1.308, 11.204], [-5.751, 1.244, 11.269], [-1.908, 1.312, 11.199], [-17.268, 1.451, 11.326], [-13.369, 2.885, 13.105], [-9.556, 2.66, 12.986], [-5.747, 2.485, 13.107], [-1.939, 2.668, 12.984], [-17.301, 2.884, 13.109], [-15.332, 4.341, 13.325], [-11.22, 4.268, 13.326], [-7.638, 3.726, 13.36], [-3.857, 3.716, 13.378], [-0.274, 4.258, 13.314], [-15.331, 1.679, 13.347], [-11.472, 1.553, 13.438], [-7.803, 1.027, 13.305], [-3.691, 1.023, 13.314], [-0.035, 1.538, 13.399], [-15.324, 4.537, 15.36], [-15.319, 1.756, 15.402], [-12.952, 3.239, 15.628], [-10.69, 4.542, 15.363], [-12.95, 0.481, 15.527], [-10.729, 1.807, 15.449], [-8.009, 3.482, 15.407], [-5.739, 4.756, 15.567], [-8.072, 0.714, 15.324], [-5.748, 1.973, 15.628], [-3.466, 3.452, 15.424], [-0.798, 4.541, 15.34], [-3.424, 0.708, 15.34], [-0.74, 1.775, 15.418], [-17.697, 3.248, 15.63], [-17.685, 0.495, 15.546], [-16.069, 3.227, 17.529], [-16.112, 0.505, 17.511], [-13.782, 1.86, 17.563], [-11.292, 3.259, 17.544], [-13.788, 4.626, 17.562], [-11.327, 0.511, 17.54], [-8.949, 1.959, 17.431], [-6.591, 3.329, 17.585], [-8.967, 4.689, 17.425], [-6.621, 0.592, 17.575], [-4.086, 1.97, 17.526], [-1.751, 3.268, 17.427], [-4.119, 4.71, 17.527], [-1.762, 0.538, 17.418], [-18.546, 1.882, 17.598], [-18.573, 4.624, 17.576], [-15.33, 4.628, 19.674], [-15.33, 1.917, 19.674], [-12.934, 3.273, 19.674], [-10.538, 4.628, 19.674], [-12.934, 0.562, 19.674], [-10.538, 1.917, 19.674], [-8.142, 3.273, 19.674], [-5.747, 4.628, 19.674], [-8.142, 0.562, 19.674], [-5.747, 1.917, 19.674], [-3.351, 3.273, 19.674], [-0.955, 4.628, 19.674], [-3.351, 0.562, 19.674], [-0.955, 1.917, 19.674], [-17.725, 3.273, 19.674], [-17.725, 0.562, 19.674], [-16.128, 3.273, 21.802], [-16.128, 0.562, 21.802], [-13.732, 1.917, 21.802], [-11.337, 3.273, 21.802], [-13.732, 4.628, 21.802], [-11.337, 0.562, 21.802], [-8.941, 1.917, 21.802], [-6.545, 3.273, 21.802], [-8.941, 4.628, 21.802], [-6.545, 0.562, 21.802], [-4.149, 1.917, 21.802], [-1.754, 3.273, 21.802], [-4.149, 4.628, 21.802], [-1.754, 0.562, 21.802], [-18.524, 1.917, 21.802], [-18.524, 4.628, 21.802]]}, "structure_relaxed_by_DFT": {"cell_angstrom": [[0.0, 5.421, 0.0], [-19.166, 0.0, 0.0], [0.0, 0.0, 27.302]], "elements": ["Ce", "Ce", "Ce", "Ce", "Ce", "O", "O", "O", "O", "O", "O", "O", "O", "O", "O", "Ce", "Ce", "Ce", "Ce", "Ce", "O", "O", "O", "O", "O", "O", "O", "O", "O", "O", "Ce", "Ce", "Ce", "Ce", "Ce", "O", "O", "O", "O", "O", "O", "O", "O", "O", "O", "Ce", "Ce", "Ce", "Ce", "Ce", "O", "O", "O", "O", "O", "O", "O", "O", "O", "O", "Ce", "Ce", "Ce", "Ce", "Ce", "O", "O", "O", "O", "O", "O", "O", "O", "O", "O", "Ru", "Ru", "Ru", "Ru", "Ru", "Ru", "Ru", "Ru", "Ru", "Ru", "Ru", "Ru", "Ru", "Ru", "Ru", "Ru", "Ru", "Ru", "Ru", "Ru", "Ru", "Ru", "Ru", "Ru", "Ru", "Ru", "Ru", "Ru", "Ru", "Ru", "Ru", "Ru", "Ru", "Ru", "Ru", "Ru", "Ru", "Ru", "Ru", "Ru", "Ru", "Ru", "Ru", "Ru", "Ru", "Ru", "Ru", "Ru", "Ru", "Ru", "Ru", "Ru", "Ru", "Ru", "Ru", "Ru", "Ru", "Ru", "Ru", "Ru", "Ru", "Ru", "Ru", "Ru"], "positions_angstrom": [[-13.417, 2.711, 5.626], [-9.584, 2.711, 5.626], [-5.751, 2.711, 5.626], [-1.918, 2.711, 5.626], [-17.251, 2.711, 5.626], [-15.331, 1.43, 5.5], [-11.498, 1.43, 5.5], [-7.665, 1.43, 5.5], [-3.831, 1.43, 5.5], [-19.164, 1.43, 5.5], [-15.333, 3.998, 5.504], [-11.499, 3.998, 5.504], [-7.666, 3.998, 5.504], [-3.833, 3.998, 5.504], [-19.166, 3.998, 5.504], [-15.332, 5.421, 7.311], [-11.499, 5.421, 7.311], [-7.666, 5.421, 7.311], [-3.832, 5.421, 7.311], [-19.166, 5.421, 7.311], [-13.416, 4.057, 7.382], [-9.583, 4.057, 7.382], [-5.75, 4.057, 7.382], [-1.916, 4.057, 7.382], [-17.249, 4.057, 7.382], [-13.416, 1.362, 7.381], [-9.583, 1.362, 7.381], [-5.75, 1.362, 7.381], [-1.916, 1.362, 7.381], [-17.249, 1.362, 7.381], [-13.416, 2.71, 9.304], [-9.583, 2.71, 9.304], [-5.75, 2.71, 9.304], [-1.917, 2.71, 9.304], [-17.25, 2.71, 9.304], [-15.333, 1.355, 9.305], [-11.5, 1.355, 9.305], [-7.666, 1.355, 9.305], [-3.833, 1.355, 9.305], [0.0, 1.355, 9.305], [-15.333, 4.066, 9.305], [-11.5, 4.066, 9.305], [-7.666, 4.066, 9.305], [-3.833, 4.066, 9.305], [0.0, 4.066, 9.305], [-15.336, 5.507, 11.256], [-11.479, 5.421, 11.217], [-7.67, 5.347, 11.228], [-3.83, 5.356, 11.223], [-0.023, 5.433, 11.224], [-13.401, 4.148, 11.24], [-9.558, 4.032, 11.203], [-5.747, 3.958, 11.291], [-1.948, 4.041, 11.202], [-17.266, 4.15, 11.245], [-13.389, 1.433, 11.302], [-9.616, 1.306, 11.209], [-5.75, 1.247, 11.235], [-1.893, 1.313, 11.198], [-17.273, 1.436, 11.299], [-13.404, 2.858, 13.039], [-9.567, 2.649, 12.983], [-5.75, 2.509, 13.042], [-1.931, 2.66, 12.976], [-17.279, 2.861, 13.044], [-15.33, 4.338, 13.269], [-11.268, 4.224, 13.293], [-7.644, 3.765, 13.318], [-3.868, 3.762, 13.348], [-0.229, 4.222, 13.278], [-15.34, 1.658, 13.31], [-11.559, 1.487, 13.507], [-7.802, 1.057, 13.252], [-3.69, 1.054, 13.259], [0.024, 1.484, 13.436], [-15.317, 4.58, 15.319], [-15.319, 1.804, 15.37], [-12.916, 3.305, 15.548], [-10.639, 4.582, 15.35], [-12.882, 0.555, 15.447], [-10.685, 1.864, 15.442], [-8.027, 3.475, 15.378], [-5.725, 4.767, 15.5], [-8.076, 0.716, 15.306], [-5.742, 1.96, 15.554], [-3.453, 3.443, 15.391], [-0.842, 4.577, 15.336], [-3.401, 0.702, 15.314], [-0.783, 1.834, 15.415], [-17.703, 3.316, 15.545], [-17.731, 0.552, 15.476], [-16.079, 3.268, 17.453], [-16.116, 0.547, 17.443], [-13.757, 1.916, 17.476], [-11.297, 3.293, 17.501], [-13.761, 4.667, 17.475], [-11.326, 0.551, 17.495], [-8.928, 1.976, 17.413], [-6.557, 3.336, 17.512], [-8.951, 4.705, 17.402], [-6.582, 0.605, 17.507], [-4.1, 1.978, 17.468], [-1.751, 3.295, 17.414], [-4.127, 4.71, 17.47], [-1.76, 0.565, 17.405], [-18.516, 1.933, 17.531], [-18.546, 4.65, 17.511], [-15.317, 4.655, 19.568], [-15.317, 1.944, 19.568], [-12.921, 3.3, 19.568], [-10.525, 4.655, 19.568], [-12.921, 0.589, 19.568], [-10.525, 1.944, 19.568], [-8.129, 3.3, 19.568], [-5.734, 4.655, 19.568], [-8.129, 0.589, 19.568], [-5.734, 1.944, 19.568], [-3.338, 3.3, 19.568], [-0.942, 4.655, 19.568], [-3.338, 0.589, 19.568], [-0.942, 1.944, 19.568], [-17.712, 3.3, 19.568], [-17.712, 0.589, 19.568], [-16.115, 3.3, 21.696], [-16.115, 0.589, 21.696], [-13.719, 1.944, 21.696], [-11.324, 3.3, 21.696], [-13.719, 4.655, 21.696], [-11.324, 0.589, 21.696], [-8.928, 1.944, 21.696], [-6.532, 3.3, 21.696], [-8.928, 4.655, 21.696], [-6.532, 0.589, 21.696], [-4.136, 1.944, 21.696], [-1.74, 3.3, 21.696], [-4.136, 4.655, 21.696], [-1.74, 0.589, 21.696], [-18.511, 1.944, 21.696], [-18.511, 4.655, 21.696]]}, "notes_on_the_results": {"warnings": ["The ceramic's top, from which the height is taken, is at its highest O, and 0.40 Å above the bare face's. Of the atoms in its outer 1 Å, 10 of 10 O have risen by 0.15 to 0.40 Å. The rest have kept their heights within 0.1 Å."]}, "run_times": ["search of a film's placings with PET-MAD (139 atoms): 107 s on 16 vCPUs (AMD EPYC).", "r²SCAN+rVV10 relaxation of a slab, 5 runs (75 to 139 atoms): 320 to 5,315 s each on 16 vCPUs (AMD EPYC, Intel Xeon).", "r²SCAN+rVV10 relaxation of a slab, 2 runs (64 atoms): 89 to 240 s each on 16 vCPUs (AMD EPYC, Intel Xeon).", "r²SCAN+rVV10 levels of a slab (139 atoms): 1,522 s on 16 vCPUs (AMD EPYC)."]}